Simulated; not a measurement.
{"formula": "Li2In2GeSe6", "space_group": "Cc", "property": "the gap in a hybrid whose share of exact exchange follows the crystal's screening", "method": {"name": "a dielectric-dependent hybrid, starting from the crystal as relaxed in r²SCAN+rVV10", "program": "dft", "run_in": "DD-r²SCANH with spin–orbit coupling", "in_general": "DD-r²SCANH is r²SCAN with a share 1/ε∞ of exact exchange at every range. Elements beyond Ni bring spin–orbit coupling, except beside some lanthanides. Zero-point motion, narrowing wide gaps by up to 1 eV, is omitted. Allowing for both, over 39 solids (Riemelmoser et al., 2026, Nat. Commun. 17, 8323) its mean error was 0.1 eV for gaps under 4.5 eV and 0.4 above. HSE06 rivals it only below 2 eV. The DFT code gives the permittivity and the levels, and our own scripts find the band edges among them.", "caveats": ["This hybrid has no fitted number, but its authors chose r²SCAN as its base by agreement with measured band gaps, and this crystal may have been among those compared."]}, "structure": {"cell": {"a": 12.762, "b": 7.449, "c": 12.694, "beta": 110.04}, "sites": [["Li", "4a", 0, 0.1005, 0], ["Li", "4a", 0.211, 0.2947, 0.6676], ["In", "4a", 0.0234, 0.4068, 0.3142], ["In", "4a", 0.3458, 0.0702, 0.0102], ["Ge", "4a", 0.275, 0.2336, 0.2517], ["Se", "4a", 0.0182, 0.2549, 0.4971], ["Se", "4a", 0.1965, 0.2623, 0.0577], ["Se", "4a", 0.2031, 0.9775, 0.3061], ["Se", "4a", 0.2299, 0.4859, 0.3371], ["Se", "4a", 0.3972, 0.2301, 0.6235], ["Se", "4a", 0.4684, 0.2491, 0.3031]], "relaxed_in": "r²SCAN+rVV10", "starting_structure": "a measured one from the Crystallography Open Database"}, "values": {"band_gap_by_DD-r²SCANH_in_eV": 2.52, "excess_of_the_least_direct_gap_over_the_band_gap_by_DD-r²SCANH_in_eV": 0, "electronic_permittivity_by_r²SCAN": 5.89}, "notes_on_the_results": {"notes": ["The DFT code calculated the crystal as relaxed in r²SCAN+rVV10, with no atom moved, in the dielectric-dependent hybrid DD-r²SCANH, which here is r²SCAN with 17.0% exact exchange at every range.", "That share is the inverse of the electronic permittivity, which by perturbation theory in r²SCAN is 5.89, the mean of the principal values 5.45, 5.93 and 6.28.", "Band gap in DD-r²SCANH, with spin–orbit coupling: 2.52 eV, direct, at Γ. Without the coupling the band gap is 2.59 eV. The change that the coupling makes was found on a coarser k-mesh."]}, "run_times": {"this_calculation": ["r²SCAN DFPT permittivity and Born charges with their ground state (22 atoms, 30 k-points, 75-point k-mesh for the density and further k-points of its own for the field's response): 4.3 min on 16 vCPUs (Intel Xeon).", "r²SCAN-based global hybrid single point with band energies (22 atoms, 18 k-points, bands at 4 k-points): 98 s on 32 vCPUs (AMD EPYC).", "r²SCAN-based global hybrid single point with band energies (22 atoms, 9 k-points, bands at 5 k-points): 5.2 min on 16 vCPUs (Intel Xeon).", "r²SCAN+SOC single point with band energies (22 atoms, 15 k-points, with a search for the band edges over many further k-points): 41 s on 16 vCPUs (Intel Xeon).", "r²SCAN-based global hybrid+SOC single point with band energies (22 atoms, 9 k-points, bands at 1 k-point): 12 min on 32 vCPUs (Intel Xeon).", "Together these used 9.7 vCPU-hours."]}}